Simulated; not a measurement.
{"property": "migration barrier of a dopant or an impurity", "host": "GeO2", "host_structure": "α-quartz", "guest": "Mo", "defect": "interstitial Mo", "charge": 2, "unpaired_electrons": 2, "choice_of_charge": "A rough first look in r²SCAN tried the charges +6, +5, +4, +3 and +2. This one was taken as the lowest of those over part of the gap. It needn't be the stable one at a given Fermi level.", "definition": "The highest point of the lowest path that was found on which the guest can travel without end in at least one direction, counted from the defect's lowest form (a form is a relaxed local minimum), at a fixed charge and spin. As for diffusion in equilibrium, the path needn't pass through that form, though a guest that starts there has to get out of it first. The guest may take a host atom's site while that atom stays beside it (within 3.3 Å for the lowest form, unless the path has a lower one, and about 4.7 Å on the way, or 0.3 Å more in the larger cell). It leaves out the energy to form the defect, and any trapping at others.", "method": "Plane-wave PAW DFT in our DFT code, on the host's r²SCAN lattice, with the supercell fixed and all atoms free. Forms were relaxed from many starts and joined by climbing-image elastic bands, in r²SCAN at 420 eV, in 72 sites with one mean-value k-point. The search then went on from its low forms and hops in 243 sites with the Γ point. In all it took 598 relaxations and 707 bands in r²SCAN. r²SCAN's barrier is from single points on the deciding structures, at 520 eV with one mean-value k-point. HSE06's adds to each of those the change from r²SCAN to HSE06 in the 72-site cell, where both relaxed the forms and the bands. HSE06 had no search of its own. The number of unpaired electrons was held, and a path on which it changes could be lower. A charged cell has a uniform background, and no correction, which would nearly cancel in a barrier. There is no zero-point, thermal, spin–orbit or added dispersion term.", "known_errors": "Against measured barriers of interstitials, r²SCAN missed 13 in covalent semiconductors, mostly silicon, by 0.11 eV on average (at worst 0.75 too low); 5 of H, Li and He in TiO₂, SnO₂ and In₂O₃ by 0.42 eV on average (at worst 1.15 too low); and 10 loosely measured ones, most in nitrides, by 0.43 eV on average (at worst 1.15 too low). HSE06 did about as well. None was of a halogen or in HfO₂, ZrO₂ or Al₂O₃, and a measured barrier can include trapping or be along a harder direction. The search can miss a lower form or path. A second one, with other random starts and twice the effort, moved 3 of 97 barriers by over 0.1 eV. VASP, on the same structures, came within 0.02 eV of 18 r²SCAN barriers of closed-shell defects in hosts with a gap, on average, and 0.11 at worst.", "migration_barrier_eV": {"r2SCAN": 1.26, "HSE06": 1.12}, "r2SCAN_barrier_is_for_travel": "along [0 0 1]", "directions": {"about": "These are r²SCAN's as relaxed, and those by extent count from form A. Directions and planes are in the conventional cell, and stand for their equivalents, which together may span more dimensions than one path does. All but the lowest had a lighter search, and so are upper bounds.", "r2SCAN_barriers_by_extent_of_travel_eV": {"along [0 0 1]": 1.26, "in all three dimensions": 1.37}}, "path": {"about": "Structures and energies here are r²SCAN's as relaxed, before the final single points, and energies count from form A. A letter stands for all of a form's copies by symmetry, and a hop may be taken either way. Up to five of the lowest forms are listed, with those on the path. Other atoms than those named may lie well off their sites.", "forms": {"A": {"r2SCAN_energy_eV": 0.0, "is": "Mo between the sites, with a displaced Ge atom 3.1 Å from it. Nearest to the guest are 4 O at 1.81 to 2.02 Å."}, "B": {"r2SCAN_energy_eV": 0.07, "is": "Mo between the sites. Nearest to the guest are 6 O at 1.83 to 2.28 Å."}, "C": {"r2SCAN_energy_eV": 0.25, "is": "Mo between the sites, with a displaced Ge atom 3.2 Å from it. Nearest to the guest are 4 O at 1.83 to 2.03 Å."}, "D": {"r2SCAN_energy_eV": 0.27, "is": "Mo between the sites. Nearest to the guest are 4 O at 1.92 to 2.07 Å and 2 O at 2.29 to 2.33 Å."}, "E": {"r2SCAN_energy_eV": 0.42, "is": "Mo 0.9 Å from a site of Ge, with a displaced Ge atom 3.0 Å from it. Nearest to the guest are 3 O at 1.84 to 1.94 Å and 1 O at 2.20 Å."}, "F": {"r2SCAN_energy_eV": 0.61, "is": "Mo 1.0 Å from a site of Ge, with a displaced Ge atom 3.0 Å from it. Nearest to the guest are 4 O at 1.84 to 2.09 Å."}, "G": {"r2SCAN_energy_eV": 0.65, "is": "Mo between the sites. Nearest to the guest are 2 O at 1.83 to 1.91 Å and 2 O at 2.21 Å."}, "H": {"r2SCAN_energy_eV": 0.73, "is": "Mo between the sites. Nearest to the guest are 5 O at 1.87 to 2.29 Å."}, "I": {"r2SCAN_energy_eV": 0.78, "is": "Mo between the sites. Nearest to the guest are 2 O at 1.81 to 1.91 Å and 1 O at 2.13 Å."}, "J": {"r2SCAN_energy_eV": 0.82, "is": "Mo between the sites. Nearest to the guest are 6 O at 1.93 to 2.40 Å."}}, "hops": [{"hop": 1, "between": ["B", "F"], "largest_moves": "Mo by 1.1 Å", "r2SCAN_energies_along_it_eV": [0.07, 0.1, 0.33, 0.77, 0.61]}, {"hop": 2, "between": ["F", "F"], "largest_moves": "Mo by 1.2 Å", "r2SCAN_energies_along_it_eV": [0.61, 0.72, 0.78, 0.85, 0.61]}, {"hop": 3, "between": ["B", "H"], "largest_moves": "Ge by 1.6 Å, O by 1.1 Å and Mo by 0.5 Å", "r2SCAN_energies_along_it_eV": [0.07, 0.13, 0.28, 0.55, 0.82, 0.87, 0.75, 0.73]}, {"hop": 4, "between": ["I", "H"], "largest_moves": "O by 0.8 Å and Mo by 0.5 Å", "r2SCAN_energies_along_it_eV": [0.78, 0.86, 1.03, 0.79, 0.73]}, {"hop": 5, "between": ["G", "I"], "largest_moves": "Ge by 1.6 Å and O by 1.1 Å", "r2SCAN_energies_along_it_eV": [0.65, 0.77, 0.86, 0.82, 0.78]}, {"hop": 6, "between": ["G", "J"], "largest_moves": "Ge by 0.9 Å", "r2SCAN_energies_along_it_eV": [0.65, 0.7, 0.86, 0.88, 0.82]}, {"hop": 7, "between": ["J", "J"], "largest_moves": "Mo by 0.9 Å, O by 0.8 Å and O by 0.8 Å", "r2SCAN_energies_along_it_eV": [0.82, 1.06, 1.26, 1.06, 0.82], "is_the_highest": true, "its_moments_or_occupations_change_on_the_way": true}], "a_sequence_of_hops_that_repeats": [1, 2, 1, 3, 4, 5, 6, 7, 6, 5, 4, 3], "at_the_highest_saddle": "Nearest to the guest are 6 O at 2.13 to 2.23 Å and 2 Ge at 2.63 Å.", "r2SCAN_top_of_the_lowest_path_found_that_passes_through_A_as_relaxed_eV": 1.33}, "other_spins_with_energies_over_this_lowest_form": [{"unpaired_electrons": 4, "lowest_form_eV": {"r2SCAN_in_the_smaller_cell": 0.64}, "top_of_its_path_eV": {"r2SCAN_in_the_smaller_cell": 1.32}}, {"unpaired_electrons": 0, "is_a_closed_shell": true, "lowest_form_eV": {"r2SCAN": 0.26, "HSE06": 0.65}, "top_of_its_path_eV": {"r2SCAN": 1.4, "HSE06": 1.95}}], "r2SCAN_as_relaxed_by_sites_in_the_supercell_eV": {"72": 1.29, "243": 1.26, "72, for the larger cell's form and saddle": 1.29}, "structures": {"about": "The cells are the host's r²SCAN ones. The atoms are those within 4.5 Å of the guest, in Å from it, as r²SCAN relaxed them. The saddle needn't lie beside the lowest form.", "space_group": "P3_121 (152)", "conventional_cell_ang": [[4.986, 0.0, 0.0], [-2.493, 4.318, 0.0], [0.0, 0.0, 5.677]], "supercell_ang": [[-7.48, 12.955, 0.0], [-7.48, -12.955, 0.0], [0.0, 8.637, 17.032]], "lowest_form": ["Mo 0.00 0.00 0.00", "O -0.13 -0.80 1.62", "O 0.63 1.82 0.18", "O 1.94 -0.31 -0.34", "O -0.50 -1.34 -1.43", "O -2.32 -0.04 -0.18", "Ge -2.25 -1.68 -0.93", "O -0.47 2.08 -2.24", "Ge 2.81 1.39 0.38", "Ge 0.44 3.06 -1.11", "O 2.53 0.99 2.15", "Ge 2.88 -1.70 -0.91", "Ge 0.40 -1.93 2.92", "Ge 0.45 -2.00 -2.89", "O -2.29 -2.74 0.41", "O -2.58 0.92 2.42", "Ge -3.56 0.48 1.06", "O 2.03 -2.35 -2.29", "O 2.76 -2.70 0.50", "O 2.29 0.95 -3.21", "O -0.33 2.24 3.41", "O 0.30 -0.77 -4.09", "O -0.16 -3.47 2.33", "Ge -1.16 -3.97 0.99", "Ge -2.09 2.40 -2.85", "O 2.05 3.38 -1.66", "O -2.10 3.45 1.47", "O -0.15 -4.29 -0.40", "Ge -1.98 2.49 2.94", "O -2.73 0.85 -3.29", "O -2.98 -2.11 -2.40", "O 2.08 -2.04 3.30", "O -2.86 3.07 -1.44"], "highest_saddle": ["Mo 0.00 0.00 0.00", "O -1.36 -0.89 1.38", "O -0.09 -1.62 -1.38", "O -0.75 0.77 -1.95", "O 1.04 -0.27 1.95", "O -0.92 1.97 0.52", "O 2.16 0.19 -0.52", "Ge -2.04 1.44 -0.82", "Ge 2.27 -1.05 0.82", "Ge -0.44 -0.51 2.92", "Ge -0.22 -0.64 -2.92", "O -3.27 0.30 -0.33", "O 1.90 -2.68 0.33", "Ge -3.11 -0.87 0.97", "Ge 0.80 -3.13 -0.97", "O -0.94 1.06 3.42", "O 1.39 -0.28 -3.42", "Ge -0.28 3.56 1.02", "Ge 3.23 1.53 -1.02", "O 2.10 2.77 -1.49", "O 1.35 3.20 1.49", "O -3.47 -2.45 0.40", "O -0.39 -4.23 -0.40", "O -2.90 2.74 -1.52", "O 3.82 -1.15 1.52", "O -3.74 -0.31 2.47", "O 1.61 -3.40 -2.47"]}, "warnings_in_any_run_including_those_set_aside": {"cutoff_below_recommended": "The cutoff of 420 eV is below the recommended 500 eV.", "changed_orbitals": "An atom's p, d or f electrons moved to other orbitals or atoms between two SCF runs.", "changed_spin": "The magnetic moment of an atom or the cell changed by 0.2 Bohr magnetons between two SCF runs.", "neb_electronic_states": "The barrier may be based on energies from two different electronic states.", "neb_end_point": "The last end point is at least 0.159 eV higher than another geometry on the same side of the energy maximum, so the barrier from this end point is underestimated.", "barrier_in_doubt": "The path is highest at an end point, so it has no barrier, to the accuracy of force_tolerance.", "gap_may_close": "The band gap may be spurious or overestimated because this calculation uses exact exchange with too few k-points.", "lost_moment": "An atom or the cell lost its initial magnetic moment."}, "run_times": ["a first look at one charge, with several r²SCAN relaxations side by side, in our DFT code (73 atoms): 450 s on 16 vCPUs (AMD EPYC).", "a stretch of the search, which is many r²SCAN relaxations and elastic bands, in our DFT code, 31 runs (73 to 244 atoms): 1,104 to 9,280 s each on 16 vCPUs (AMD EPYC, Intel Xeon).", "r²SCAN single point, in our DFT code, 11 runs (73 atoms): 12 to 21 s each on 16 vCPUs (AMD EPYC, Intel Xeon).", "a stretch of the search, which is many r²SCAN relaxations and elastic bands, in our DFT code (244 atoms): 7,387 s on 32 vCPUs (AMD EPYC).", "r²SCAN single point, at the higher cutoff and on the finer mesh, in our DFT code, 9 runs (244 atoms): 86 to 196 s each on 16 vCPUs (AMD EPYC, Intel Xeon).", "relaxations in r²SCAN and then in HSE06, in our DFT code, 3 runs (73 atoms): 101 to 200 s each on 16 vCPUs (AMD EPYC, Intel Xeon).", "elastic bands in r²SCAN and then in HSE06, with their ends' relaxations, in our DFT code, 6 runs (73 atoms): 760 to 2,725 s each on 16 vCPUs (AMD EPYC, Intel Xeon).", "HSE06 single point, in our DFT code, 2 runs (73 atoms): 68 to 135 s each on 16 vCPUs (Intel Xeon).", "r²SCAN single points that test a closed shell against spin-polarised states, in our DFT code (244 atoms): 441 s on 16 vCPUs (Intel Xeon).", "r²SCAN and HSE06 single points that test a closed shell against spin-polarised states, in our DFT code, 2 runs (73 atoms): 314 to 381 s each on 16 vCPUs (Intel Xeon)."]}